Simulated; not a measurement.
{"formula": "AgBSe2", "space_group": "C2/c", "property": "surface energy and band edges", "of": {"face": "(2 2 -1)", "termination": "half a plane of Se, with half a plane of Se at 0.44 Å and B at 0.94 Å beneath it as cut"}, "method": {"name": "r²SCAN+rVV10 on a slab", "program": "dft"}, "notes": ["The cut isn't flat, but goes round some atoms.", "The cut breaks 3.7 Ag–Se (2.63 Å) and 3.7 B–Se (2.07 Å) bonds per nm², besides 7.4 Ag–Se (3.27 Å) and 1.9 Ag–Ag (2.85 Å) contacts, for the two new faces together.", "The slab is bare and stoichiometric. A learned potential (PET-OMat) chose its cut and starting positions, from which r²SCAN+rVV10 relaxed it.", "The remaining notes are on the crystal's structure and ground state.", "r²SCAN+rVV10 puts Cu's and Ag's filled d levels too high, so such a compound's gap is typically 0.6 to 1.1 eV too narrow, and can close."], "caution": "Some of these results are doubtful; see the notes after them.", "values": {"surface_energy_J_per_m2": null, "ionisation_energy_eV": null, "electron_affinity_eV": null}, "structure": {"cell": {"a": 8.264, "b": 8.425, "c": 5.49, "beta": 124.55}, "sites": [["Ag", "4e", 0, 0.0447, 0.25], ["B", "4e", 0, 0.492, 0.25], ["Se", "8f", 0.16, 0.3693, 0.6454]], "relaxed_in": "r²SCAN+rVV10", "starting_structure": "a calculated one from the Alexandria database", "slab": {"atoms": 40, "thickness_A": 14.6, "surface_cell": {"a": 5.9, "b": 9.27, "gamma": 81.2}}}, "ground_state": {"method": "r²SCAN+rVV10", "program": "dft", "energy_above_hull_meV_per_atom": 86, "magnetic_order": "none"}, "notes_on_the_results": {"notes": ["More than 3.5 Å below the face, neighbouring atoms move 1.5 Å against each other as the slab relaxes, so it may no longer be a piece of this crystal. So its figures are unreliable, and none is given as a value.", "The remaining notes are on the crystal's structure and ground state.", "The crystal's relaxation moved far from the starting structure.", "Another structure of this formula, one built by analogy with a form of CuBSe₂, in space group I-42d, lies 41 meV per atom below the crystal."], "on_the_method": {"known_error": "None applies, since it gives no value."}}, "run_times": {"this_property": ["The learned potential PET-OMat, first guess at the structure, which DFT may not use (8 atoms): 10 s on 4 vCPUs (AMD EPYC).", "The learned potential PET-OMat, screening and relaxations of candidate slabs, 3 runs (at most 128 atoms): from 46 s (1 face) to 4.9 min (12 faces) on 16 vCPUs (AMD EPYC), summing to 7.5 min.", "r²SCAN+rVV10 relaxation in a fixed cell, 6 runs (cell with vacuum): from 13 s (24 atoms, 9 k-points, 5 steps) to 77 s (32 atoms, 6 k-points, 19 steps) on 16 vCPUs (AMD EPYC), summing to 4.1 min.", "r²SCAN+rVV10 single point, 5 runs: from 9 s (8 atoms, 72 k-points) to 24 s (24 atoms, 12 k-points, cell with vacuum) on 4 vCPUs (AMD EPYC), summing to 68 s.", "r²SCAN+rVV10 single point, 5 runs (12 k-points, cell with vacuum): from 15 s to 34 s (both of those: 40 atoms) on 16 vCPUs (AMD EPYC), summing to 1.9 min.", "r²SCAN+rVV10 single point with band energies (40 atoms, 12 k-points, bands at 29 k-points, cell with vacuum): 45 s on 16 vCPUs (AMD EPYC).", "r²SCAN+rVV10 single point with band energies, 2 runs (8 atoms, bands at 1 k-point): 7 s (45 k-points) and 9 s (100 k-points) on 4 vCPUs (AMD EPYC).", "HSE06 single point with band energies (8 atoms, 100 k-points, bands at 5 k-points): 24 s on 16 vCPUs (AMD EPYC).", "HSE06 single point (24 atoms, 6 k-points, cell with vacuum): 39 s on 16 vCPUs (AMD EPYC).", "Together these used 4.2 vCPU-hours.", "These runs were for 5 cuts of its faces together."]}}